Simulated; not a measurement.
{"formula": "RbSm3F10", "space_group": "Fm-3m", "property": "phonon spectrum", "method": {"name": "harmonic phonons by finite displacements in r²SCAN", "program": "Our DFT code for the forces and phonopy 4.13 for the interpolation, with our own scripts for the force constants and sums", "known_error": "In our tests of r²SCAN on insulators without moments, the highest optical frequency at Γ, without any longitudinal shift, was typically 1.3% from the measured one (91 crystals) and the entropy at 298 K 1.2% (62), with nine in ten within about 6 and 4%, but one soft polar mode was 30% too low."}, "notes": ["The force constants are from frozen waves at 3 distinct wavevectors, on a superlattice that is at least 16 Å across.", "The LO–TO splitting is from Born charges and ε∞ found by perturbation theory in our DFT code with r²SCAN.", "The optical frequencies at Γ are without the shift of the longitudinal modes.", "The sums over the modes are given whether or not the crystal survives to each temperature, and leave out anharmonicity and thermal expansion.", "The sums also lack the part of the 4f electrons that are held in the core.", "An instability between the calculated wavevectors could be missed, as could a weak one to a uniform strain.", "The Debye temperature is that of a Debye spectrum with the same mean frequency, and can lie far from the usual one, which rests on the sound waves.", "The dispersion's lines are in the reciprocal axes of the conventional cell, and run from Γ up to the wave that doubles the primitive cell. A point with * is interpolated, which is least sure for the lowest branches, and can make a real mode imaginary. At ζ = 0 the longitudinal modes have their shift for that direction.", "Our tests of these vibrations against measurement had no crystal with a partly filled 4f shell in the core.", "The remaining notes are on the crystal's structure and ground state.", "Sm is calculated as trivalent, with its 4f electrons held in the core, so their moment and levels are left out. Its PAW file is pslibrary's, regenerated with an added f projector that was set by agreement with VASP.", "Sm's empty 4f level may really lie below the conduction band, and narrow the gap.", "The gap in r²SCAN is usually too narrow, unless a real 4f level lies inside it."], "values": {"has_imaginary_modes": false, "highest_frequency_cm-1": 529, "optical_frequencies_at_gamma_cm-1": [53, 53, 53, 67, 67, 67, 74, 74, 74, 96, 96, 96, 107, 107, 129, 129, 131, 131, 131, 137, 137, 137, 146, 146, 146, 166, 173, 173, 173, 181, 181, 181, 212, 212, 212, 216, 216, 218, 230, 230, 230, 247, 247, 247, 250, 250, 250, 252, 252, 258, 258, 258, 273, 285, 285, 285, 291, 329, 329, 329, 329, 337, 337, 337, 343, 343, 343, 356, 356, 368, 389, 389, 389, 392, 392, 392, 482, 482, 482, 490, 490], "highest_longitudinal_frequency_at_gamma_cm-1": 529, "frequencies_at_zone_boundary_cm-1": {"X": [47, 61, 61, 63, 63, 70, 74, 74, 77, 86, 86, 97, 97, 104, 108, 114, 114, 114, 127, 129, 136, 136, 138, 142, 142, 143, 143, 145, 154, 172, 178, 185, 187, 192, 192, 196, 207, 207, 210, 210, 215, 215, 229, 230, 239, 239, 246, 246, 248, 251, 257, 259, 261, 261, 268, 273, 273, 282, 312, 312, 315, 324, 324, 324, 330, 330, 333, 337, 347, 347, 349, 377, 385, 387, 387, 392, 396, 396, 414, 488, 488, 496, 504, 528], "L": [50, 50, 55, 55, 67, 67, 75, 75, 77, 77, 78, 78, 106, 106, 109, 111, 118, 118, 126, 126, 132, 132, 136, 137, 137, 149, 149, 162, 167, 168, 176, 176, 181, 181, 186, 192, 192, 194, 214, 220, 220, 232, 232, 235, 235, 246, 248, 259, 259, 260, 260, 262, 262, 264, 264, 267, 267, 271, 292, 315, 318, 318, 321, 331, 331, 336, 338, 348, 348, 353, 353, 378, 381, 387, 387, 394, 394, 394, 402, 482, 482, 500, 500, 528]}, "dispersion_cm-1": {"(ζ, 0, 0)": {"ζ = 0": [0, 0, 0, 53, 53, 53, 67, 67, 67, 74, 74, 79, 96, 96, 96, 107, 107, 129, 129, 131, 131, 131, 137, 137, 137, 146, 146, 166, 166, 173, 173, 173, 181, 181, 181, 212, 212, 213, 216, 216, 218, 230, 230, 231, 247, 247, 247, 250, 250, 252, 252, 258, 258, 258, 273, 285, 285, 285, 291, 291, 329, 329, 329, 337, 337, 337, 343, 343, 343, 356, 356, 368, 389, 389, 389, 392, 392, 392, 399, 482, 482, 490, 490, 529], "ζ = 1/2*": [37, 37, 50, 64, 66, 66, 68, 68, 69, 79, 79, 82, 93, 93, 100, 109, 124, 126, 128, 128, 132, 134, 134, 136, 139, 146, 146, 159, 163, 166, 174, 174, 180, 192, 192, 199, 202, 208, 212, 212, 224, 233, 233, 233, 238, 238, 247, 249, 249, 250, 259, 259, 259, 263, 270, 274, 279, 279, 299, 304, 325, 326, 326, 334, 334, 337, 337, 338, 346, 346, 353, 373, 387, 388, 388, 392, 394, 394, 409, 485, 485, 493, 497, 529], "ζ = 1": [47, 61, 61, 63, 63, 70, 74, 74, 77, 86, 86, 97, 97, 104, 108, 114, 114, 114, 127, 129, 136, 136, 138, 142, 142, 143, 143, 145, 154, 172, 178, 185, 187, 192, 192, 196, 207, 207, 210, 210, 215, 215, 229, 230, 239, 239, 246, 246, 248, 251, 257, 259, 261, 261, 268, 273, 273, 282, 312, 312, 315, 324, 324, 324, 330, 330, 333, 337, 347, 347, 349, 377, 385, 387, 387, 392, 396, 396, 414, 488, 488, 496, 504, 528]}, "(ζ, ζ, 0)": {"ζ = 0": [0, 0, 0, 53, 53, 53, 67, 67, 67, 74, 74, 79, 96, 96, 96, 107, 107, 129, 129, 131, 131, 131, 137, 137, 137, 146, 146, 166, 166, 173, 173, 173, 181, 181, 181, 212, 212, 213, 216, 216, 218, 230, 230, 231, 247, 247, 247, 250, 250, 252, 252, 258, 258, 258, 273, 285, 285, 285, 291, 291, 329, 329, 329, 337, 337, 337, 343, 343, 343, 356, 356, 368, 389, 389, 389, 392, 392, 392, 399, 482, 482, 490, 490, 529], "ζ = 1/2*": [47, 51, 63, 64, 66, 70, 70, 70, 74, 77, 82, 89, 92, 93, 105, 112, 125, 125, 128, 129, 130, 131, 132, 134, 138, 145, 152, 165, 166, 168, 170, 178, 178, 183, 187, 196, 199, 204, 205, 211, 229, 232, 233, 235, 239, 240, 241, 246, 259, 259, 260, 261, 261, 263, 264, 268, 271, 274, 302, 309, 318, 322, 325, 332, 332, 336, 337, 339, 347, 353, 353, 376, 383, 384, 386, 394, 394, 394, 407, 482, 490, 495, 501, 527], "ζ = 1": [47, 61, 61, 63, 63, 70, 74, 74, 77, 86, 86, 97, 97, 104, 108, 114, 114, 114, 127, 129, 136, 136, 138, 142, 142, 143, 143, 145, 154, 172, 178, 185, 187, 192, 192, 196, 207, 207, 210, 210, 215, 215, 229, 230, 239, 239, 246, 246, 248, 251, 257, 259, 261, 261, 268, 273, 273, 282, 312, 312, 315, 324, 324, 324, 330, 330, 333, 337, 347, 347, 349, 377, 385, 387, 387, 392, 396, 396, 414, 488, 488, 496, 504, 528]}, "(ζ, ζ, ζ)": {"ζ = 0": [0, 0, 0, 53, 53, 53, 67, 67, 67, 74, 74, 79, 96, 96, 96, 107, 107, 129, 129, 131, 131, 131, 137, 137, 137, 146, 146, 166, 166, 173, 173, 173, 181, 181, 181, 212, 212, 213, 216, 216, 218, 230, 230, 231, 247, 247, 247, 250, 250, 252, 252, 258, 258, 258, 273, 285, 285, 285, 291, 291, 329, 329, 329, 337, 337, 337, 343, 343, 343, 356, 356, 368, 389, 389, 389, 392, 392, 392, 399, 482, 482, 490, 490, 529], "ζ = 1/4*": [31, 31, 58, 58, 58, 62, 67, 67, 71, 76, 76, 82, 91, 99, 99, 113, 113, 130, 130, 131, 132, 132, 134, 137, 137, 146, 146, 164, 167, 169, 169, 171, 180, 185, 185, 205, 205, 209, 214, 214, 214, 236, 236, 236, 238, 238, 250, 251, 251, 258, 259, 259, 261, 261, 269, 273, 279, 279, 292, 305, 323, 323, 326, 334, 334, 336, 341, 345, 345, 356, 356, 372, 386, 388, 388, 393, 393, 393, 401, 482, 482, 496, 496, 528], "ζ = 1/2": [50, 50, 55, 55, 67, 67, 75, 75, 77, 77, 78, 78, 106, 106, 109, 111, 118, 118, 126, 126, 132, 132, 136, 137, 137, 149, 149, 162, 167, 168, 176, 176, 181, 181, 186, 192, 192, 194, 214, 220, 220, 232, 232, 235, 235, 246, 248, 259, 259, 260, 260, 262, 262, 264, 264, 267, 267, 271, 292, 315, 318, 318, 321, 331, 331, 336, 338, 348, 348, 353, 353, 378, 381, 387, 387, 394, 394, 394, 402, 482, 482, 500, 500, 528]}}, "density_of_states": {"bin_width_cm-1": 40, "percent_of_modes": [0, 11, 8, 13, 11, 10, 15, 4, 12, 8, 1, 0, 5, 1]}, "mean_frequency_cm-1": 233, "mean_frequency_by_element_cm-1": {"Rb": 76, "Sm": 156, "F": 272}, "debye_temperature_of_the_mean_frequency_K": 447, "widest_gap_cm-1": 67, "branch_groups": [{"branches": 71, "range_cm-1": [0, 356], "kinetic_energy_percent": {"F": 67, "Sm": 25}}, {"branches": 8, "range_cm-1": [368, 414], "kinetic_energy_percent": {"F": 95}}, {"branches": 4, "range_cm-1": [481, 504], "kinetic_energy_percent": {"F": 97}}, {"branches": 1, "range_cm-1": [527, 529], "kinetic_energy_percent": {"F": 92}}], "zero_point_energy_meV_per_atom": 43.3, "vibrational_free_energy_meV_per_atom": {"50 K": 43, "100 K": 40, "200 K": 26, "298 K": 2, "600 K": -113, "1000 K": -323}, "vibrational_entropy_J_per_K_mol_atoms": {"50 K": 2.6, "100 K": 8.3, "200 K": 19.3, "298 K": 27.6, "600 K": 43.9, "1000 K": 56.4}, "isochoric_heat_capacity_J_per_K_mol_atoms": {"50 K": 5.1, "100 K": 12.0, "200 K": 19.4, "298 K": 22.0, "600 K": 24.1, "1000 K": 24.7}, "isochoric_specific_heat_at_298_K_J_per_g_K": 0.425, "mean_on_site_force_constant_N_per_m": {"Rb": 33, "Sm": 279, "F": 97}, "rms_displacement_along_one_axis_at_298_K_Å": {"Rb": 0.134, "Sm": 0.072, "F": 0.111}, "rms_displacement_along_one_axis_at_0_K_Å": {"Rb": 0.053, "Sm": 0.031, "F": 0.064}}, "structure": {"cell": {"a": 11.871}, "sites": [["Rb", "8c", 0.25, 0.25, 0.25], ["Sm", "24e", 0.2604, 0, 0], ["F", "32f", 0.3892, 0.3892, 0.3892], ["F", "48h", 0, 0.1659, 0.1659]], "relaxed_in": "r²SCAN", "starting_structure": "a measured one from the Crystallography Open Database"}, "ground_state": {"method": "r²SCAN", "program": "our DFT code", "energy_above_hull_meV_per_atom": 0, "magnetic_order_without_4f_moments": "none"}, "notes_on_the_results": {"notes": ["The zone's boundary is listed only where a wave doubles the cell. The softest mode there has 69% of its kinetic energy on Sm and 31% on F, and moves the atoms mostly across the wavevector."]}, "run_times": {"this_property": ["Our DFT code, r²SCAN single point (28 atoms, 32 k-points): 18 s on 4 vCPUs (AMD EPYC).", "Our DFT code, r²SCAN single point, 26 runs: from 14 s (28 atoms, 32 k-points) to 38 s (56 atoms, 16 k-points) on 16 vCPUs (AMD EPYC), summing to 11 min.", "Our DFT code, r²SCAN DFPT permittivity and Born charges with their ground state (28 atoms, 3×3×3 k-mesh): 33 s on 16 vCPUs (AMD EPYC).", "phonopy, phonon spectrum and thermal properties from given force constants (28 atoms): 4 s on 4 vCPUs (AMD EPYC).", "phonopy, phonon density of states from given force constants (28 atoms): 3 s on 4 vCPUs (AMD EPYC).", "phonopy, phonon dispersion from given force constants (28 atoms): 2 s on 4 vCPUs (AMD EPYC).", "Together these used 3.2 vCPU-hours."]}}